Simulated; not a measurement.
{"formula": "C20H10Br2N2", "space_group": "C2/c", "property": "band gap", "method": {"name": "HSE06, without phonons or spin–orbit coupling, but for the values that name the coupling", "program": "dft", "known_error": ""}, "notes": ["Coordinates of k are in the reciprocal axes of the conventional cell."], "structure": {"cell": {"a": 3.831, "b": 26.486, "c": 14.615, "beta": 96.32}, "sites": [["C", "8f", 0.0607, 0.1852, 0.2058], ["C", "8f", 0.0665, 0.094, 0.2063], ["C", "8f", 0.0683, 0.0079, 0.2062], ["C", "8f", 0.0701, 0.0859, 0.7055], ["C", "8f", 0.1248, 0.1405, 0.1633], ["C", "8f", 0.1356, 0.0397, 0.6622], ["C", "8f", 0.1454, 0.1308, 0.6603], ["C", "8f", 0.1682, 0.416, 0.4675], ["C", "8f", 0.2274, 0.3701, 0.4247], ["C", "8f", 0.2354, 0.4605, 0.4238], ["H", "8f", 0.0674, 0.4172, 0.5339], ["H", "8f", 0.1071, 0.1669, 0.6922], ["H", "8f", 0.1739, 0.3348, 0.4581], ["H", "8f", 0.1934, 0.4967, 0.4549], ["H", "8f", 0.2185, 0.1401, 0.096], ["N", "8f", 0.1346, 0.0506, 0.1642], ["Br", "8f", 0.1418, 0.2458, 0.1438]], "relaxed_in": "r²SCAN+rVV10", "starting_structure": "a measured one from the Crystallography Open Database"}, "values": {"band_gap_eV": 2.35, "gap_type": "direct", "valence_top_at": "zone-boundary point k = (0.5, 0.5, 0)", "conduction_bottom_at": "zone-boundary point k = (0.5, 0.5, 0)", "least_direct_gap_eV": 2.35, "band_gap_with_spin_orbit_eV": 2.35}, "ground_state": {"method": "r²SCAN+rVV10", "program": "dft", "energy_above_hull_meV_per_atom": 288, "band_gap_eV": 1.75, "magnetic_order": "none"}, "notes_on_the_results": {"notes": ["Spin–orbit coupling doesn't change the gap in r²SCAN on this structure, and so is taken not to change HSE06's."]}, "run_times": {"this_property": ["HSE06 single point with band energies (68 atoms, 15 k-points, bands at 5 k-points): 74 s on 32 vCPUs (Intel Xeon).", "r²SCAN single point, 2 runs (68 atoms): 11 s (15 k-points) and 43 s (80 k-points) on 16 vCPUs (Intel Xeon).", "r²SCAN single point with band energies, 3 runs (68 atoms, 15 k-points): from 9 s (bands at 17 k-points) to 43 s (bands at 67 k-points) on 16 vCPUs, summing to 79 s.", "r²SCAN+SOC single point with band energies (68 atoms, 15 k-points, with a search for the band edges over many further k-points): 23 s on 16 vCPUs (AMD EPYC).", "Together these used 81 vCPU-minutes.", "Of these, the runs added for a study of the band edges with spin–orbit coupling (methods run: r²SCAN, r²SCAN+SOC) used 42 vCPU-minutes.", "A calculation may also rest on runs that weren't added for it."]}}